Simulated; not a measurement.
{"formula": "CuP3O9", "space_group": "P2_12_12_1", "property": "Bader charges", "method": {"name": "r²SCAN, with Bader's analysis of the density", "program": "our DFT code", "known_error": "In our tests on over 100 crystals, our DFT code's and VASP's mean charges of an element differed by 0.01 e in the median, and by about 0.3 e at most, in perchlorates, where our DFT code's match a calculation with all the electrons."}, "notes": ["Sites are numbered by element in the order of the structure's list, and are given only where an element's atoms differ by 0.05 e or more.", "A Bader charge is not an oxidation state: in a salt it's usually smaller, and in an alloy it also counts how the atoms share the space.", "Our own script averages the atoms' charges, and gives any maximum of the density on a bond between two like atoms of a non-metal or metalloid to those atoms.", "The remaining notes are on the crystal's structure and ground state.", "r²SCAN can choose the wrong magnetic order, or give one to a crystal that really has none."], "caution": "The crystal's structure or ground state is in some doubt; see the notes after the results.", "values": {"mean_charges_e": {"Cu": 1.67, "P": 3.88, "O": -1.48}, "charges_of_unlike_sites_e": {"O1": -1.59, "O2": -1.42, "O3": -1.37, "O4": -1.43, "O5": -1.41, "O6": -1.6, "O7": -1.48, "O8": -1.41, "O9": -1.59}, "mean_basin_volumes_Å3": {"Cu": 7.4, "P": 2.8, "O": 14.4}}, "structure": {"cell": {"a": 8.221, "b": 8.393, "c": 8.429}, "sites": [["Cu", "4a", 0.134, 0.143, 0.3527], ["P", "4a", 0.0307, 0.6811, 0.8137], ["P", "4a", 0.1757, 0.5117, 0.3086], ["P", "4a", 0.21, 0.1916, 0.9505], ["O", "4a", 0.0462, 0.2253, 0.8526], ["O", "4a", 0.0896, 0.3711, 0.3765], ["O", "4a", 0.106, 0.1266, 0.582], ["O", "4a", 0.102, 0.5965, 0.1695], ["O", "4a", 0.1331, 0.8161, 0.8725], ["O", "4a", 0.1429, 0.5355, 0.7602], ["O", "4a", 0.1602, 0.1556, 0.1156], ["O", "4a", 0.1792, 0.9149, 0.3584], ["O", "4a", 0.2094, 0.6348, 0.4487]], "relaxed_in": "r²SCAN", "starting_structure": "a calculated one from the Materials Project"}, "ground_state": {"method": "r²SCAN", "program": "our DFT code", "energy_above_hull_meV_per_atom": 27, "magnetic_order": "ferromagnetic", "kind_of_order_is_decided_in_this_method": false}, "notes_on_the_results": {"notes": ["The remaining notes are on the crystal's structure and ground state.", "Learned potentials relaxed some other structures of this formula and put them higher, and DFT didn't calculate them, so one may still be lower.", "The magnetic order is undecided, since the lowest states are too close to rank with confidence.", "The gap depends on the order: in r²SCAN and on the same k-points, another state, with opposed spins and no net moment, has a gap that is 0.08 eV wider.", "Without a U, the gap in r²SCAN of a compound with moments on an open d shell can be several times too narrow."]}, "run_times": {"this_property": ["Our DFT code, r²SCAN single point with Bader charges (52 atoms, 96 k-points, spin-polarised): 3.9 min on 16 vCPUs (Intel Xeon)."]}}